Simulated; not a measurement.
{"formula": "MgRuO4", "space_group": "P2/c", "property": "magnetic ordering temperature, exchange couplings and magnons", "method": {"name": "r²SCAN linear response, with a classical Monte Carlo", "program": "The DFT code and UppASD 6.0.2"}, "notes": ["These values belong to the calculated collinear order, which may well not be the real one, and another order would have others.", "The spins are turned slightly, with all the electrons free to relax, and the energy is mapped on E = −Σ J e·e over pairs of unit vectors, so a positive J favours parallel spins.", "The model leaves out anisotropy, which can hold a collinear order against a small gain.", "The Curie–Weiss temperature is much rougher than an ordering temperature, and can have the wrong sign where couplings compete.", "A coupling's neighbours are the number of such pairs that an atom of its first site has, on average.", "With the same couplings, quantum spins S would have mean-field and Curie–Weiss temperatures (S + 1)/S times as large as these classical ones.", "An element's sites are numbered as they come in the structure.", "The remaining notes are on the crystal's structure and ground state.", "r²SCAN can choose the wrong magnetic order, or give one to a crystal that really has none."], "caution": "Some of these results are doubtful; see the notes after them.", "values": {"neel_temperature_K": null, "mean_field_temperature_K": null, "curie_weiss_temperature_K": -102, "model_keeps_the_order": false, "magnon_bandwidth_meV": null, "mean_spins_with_what_they_induce_μB": {"Ru": 1.72}, "chief_couplings": [{"pair": "Ru–Ru", "distance_Å": 3.09, "neighbours": 1, "spins": "opposed", "J_meV": -22.6}, {"pair": "Ru–Ru", "distance_Å": 3.09, "neighbours": 1, "spins": "parallel", "J_meV": 0.4}, {"pair": "Ru–Ru", "distance_Å": 4.64, "neighbours": 2, "spins": "half opposed", "J_meV": 1.8}, {"pair": "Ru–Ru", "distance_Å": 5.05, "neighbours": 2, "spins": "opposed", "J_meV": -7.4}, {"pair": "Ru–Ru", "distance_Å": 5.5, "neighbours": 2, "spins": "parallel", "J_meV": 1.2}, {"pair": "Ru–Ru", "distance_Å": 5.68, "neighbours": 2, "spins": "parallel", "J_meV": 1.5}, {"pair": "Ru–Ru", "distance_Å": 7.78, "neighbours": 1, "spins": "parallel", "J_meV": 2.9}, {"pair": "Ru–Ru", "distance_Å": 7.78, "neighbours": 1, "spins": "opposed", "J_meV": 0.0}]}, "structure": {"cell": {"a": 4.637, "b": 5.501, "c": 5.048, "beta": 92.88}, "sites": [["Mg", "2e", 0, 0.1655, 0.25], ["Ru", "2f", 0.5, 0.6622, 0.25], ["O", "4g", 0.236, 0.1328, 0.6066], ["O", "4g", 0.288, 0.3834, 0.0701]], "relaxed_in": "r²SCAN", "starting_structure": "a calculated one from the Open Quantum Materials Database"}, "ground_state": {"method": "r²SCAN", "program": "dft", "energy_above_hull_meV_per_atom": 43, "magnetic_order": "antiferromagnetic"}, "notes_on_the_results": {"notes": ["With all its spins parallel, the crystal lies 55 meV per spin above this order in r²SCAN, which is far more than in the model. So its spins don't follow the model, and none of these values can be relied on.", "In this calculation it is an insulator, with a gap of 0.25 eV. That is judged on a k-mesh, between whose points so narrow a gap may close. The moments on O1 (0.20 μB) and O2 (0.18 μB) count as induced, and not as spins. Induced moments are by Hirshfeld's partitioning.", "All of one atom's couplings add up to: Ru +46.0 meV. In such a sum each counts as positive where it favours this order. The model fades them out between 7 and 14 Å, and each sum is of the faded ones, though the chief couplings are given whole. Pairs that the crystal's symmetry relates have different couplings in this order, which no Heisenberg model on a rigid lattice would give. One cause may be that the order strains the cell, so that the pairs' lengths differ from those listed by up to 0.14 Å. The couplings are therefore averaged for all but the magnons, and then add up to: Ru +20.6 meV. In the model, parallel spins lie 24 meV per spin above this order, with the structure held.", "Cooled in UppASD, the model ends in a spiral or canted state, 4.1 meV per spin below this order. That gain is 28.5% of the cooled state's energy. In that state the Ru–Ru pairs at 3.09 Å that are parallel in this order have a mean cosine of −0.38, and the Ru–Ru pairs at 3.09 Å that are opposed in this order have a mean cosine of −0.38.", "In a classical Monte Carlo (UppASD) the cooled state orders at 59 K, against 109 K in mean field. Since that state isn't the collinear order that was calculated, neither of its temperatures is given as a value. Couplings from small turns may not hold so far from the calculated order, so they suggest only that turning some spins would lower it.", "The response is on a k-mesh of 54 points, with a smearing of 0.05 eV.", "The remaining notes are on the crystal's structure and ground state.", "In its magnetic order, a distortion shifts atoms by up to 0.07 Å, which is averaged out in the structure that is given.", "Without a U, the gap in r²SCAN of a compound with moments on an open d shell can be several times too narrow.", "The ground state leaves out spin–orbit coupling, which is strong on Ru, and can change or remove the moments, and with them the order and any gap."]}, "run_times": {"this_property": ["r²SCAN single point (48 atoms, 32 k-points, spin-polarised, light settings): 13 s on 16 vCPUs (AMD EPYC).", "r²SCAN single point with exchange couplings (48 atoms, 54 k-points, spin-polarised): 22 min on 16 vCPUs (Intel Xeon).", "UppASD, classical Heisenberg Monte Carlo temperature scan with the model's ground state and spin waves (8 spins and 692 couplings per cell, supercells of some thousands of spins): 2.8 min on 2 vCPUs (AMD EPYC).", "Together these used 5.9 vCPU-hours."]}}